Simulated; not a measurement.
{"fragment": "CH3O", "formula": "CH3O", "covered_by": "(Cp)*, 3 in the cell, or 1.7 a nm²", "abbreviations": {"Cp": "cyclopentadienyl, C5H5"}, "face": "Rh(211)", "about": "Part of a network of reactions for the thermal atomic layer deposition of Rh on itself. The slab was cut from the crystal at rev-vdW-DF2's lattice (a = 3.811 Å), and is 8.4 Å thick, with its lowest 50% of atoms held. It has (111) terraces three atoms wide, between (100) steps. In rev-vdW-DF2's tests of this slab with Cl, CO and an adatom, a finer k-mesh than the energies' moved an energy of adsorption by up to 0.02 eV (1.3%), a wider cell (where the site was the same) by 0.006 eV (0.4%), and more held layers by 0.03 eV (1.7%), where the percentages are of those energies' mean size. The clean slab has no moment in rev-vdW-DF2, but r²SCAN+rVV10 has a magnetic state that is 2 meV an atom lower, which isn't used.", "method": "Plane-wave PAW DFT in our DFT code. rev-vdW-DF2 made the structures and vibrations, from starts that learned potentials proposed, and r²SCAN+rVV10, optB88-vdW and RPBE are single points on those structures. optB88-vdW is close kin to rev-vdW-DF2, so their agreement shows little. RPBE has no dispersion, so it binds large fragments too weakly, to the slab and to each other. A star marks what is adsorbed. Energies are electronic, with no zero-point energy unless they say so. PET-MAD ran with D3 dispersion. The slab is Rh120, with its lowest 60 atoms held, in a cell of 1.78 nm² by 25 Å, with a dipole correction. Its k-mesh is 2×2 shifted for structures and 2×2 shifted for energies, which are extrapolated from a Gaussian smearing of 0.2 eV. Each energy had a search for lower electronic states. rev-vdW-DF2's also tested for a magnet, and the other methods have spin only where it found one. In a bond or a structure the slab's atoms are marked (s) and the layer's (l), and z is from the slab's highest atom under the layer alone. Atoms count as bonded within 1.22 times the sum of their covalent radii plus 0.1 Å, and hollows of different stacking aren't told apart. Wavenumbers are with the slab held still, so by the reduced mass the stretch of a bond to one of its atoms is too low, by up to about half where that atom is much the lighter. The layer is held still too, so the stretch of a heavy atom's bond to one of its light atoms can be several times too low. The layer's copies are spectators, and whatever the equation names is added to them. Every structure has that same count, which stay whole on the slab but are arranged anew, and its energy is taken against the layer alone, as its own search arranged it, which needn't be the lowest way. What is added can squeeze the spectators into the rest of a small cell, which can cost more than on a wide face at this coverage. Only a metal atom that is added, bare or in a complex, may bond to spectators, and not if one of its ligands is their like. Any other bond to one counts as another species, and so as another step. Whether such a layer would form, or last at a process's temperature, isn't tested here.", "the_layer_alone_in_rev-vdW-DF2": {"copies_by_their_bonds": {"C to 1 Rh (×5)": 3}}, "known_errors": ["Against 9 binding energies of H, O and small molecules on Ru, Rh and Ir, derived from measurements, the mean absolute error was 0.33 eV (29% of the mean size) in rev-vdW-DF2, 0.49 (43%) in r²SCAN+rVV10, 0.33 (29%) in optB88-vdW and 0.29 (25%) in RPBE. In rev-vdW-DF2, all of them were too strong. RPBE's error is mostly that of NH₃ and two alkanes, which it binds too weakly or not at all. In rev-vdW-DF2, 7 differences between them of over 0.2 eV (0.61 on average) were 25% off, and 100% had the right sign. So rev-vdW-DF2 missed our pass mark (0.2 eV and 25%, with differences under 50% off and 85% right in sign). Trends between faces are barely tested. No measured case had a halogen, a precursor or a large ligand, or was on Mo or a compound.", "That check is of clean faces. Among spectators only two values were checked, water's binding among O on Ru and CO's barrier to burning among O on Rh (with 0.44 of a layer, against the measured 0.5), and the mean absolute error was 0.18 eV (20% of the mean size) in rev-vdW-DF2, 0.33 (37%) in r²SCAN+rVV10, 0.18 (21%) in optB88-vdW and 0.27 (30%) in RPBE. These are too few for a pass.", "A lower arrangement may exist. A fragment that is no step's reactant has seldom had such a start.", "Of 161 random states and tops on covered faces, a search twice as long from another seed found one lower by over 0.1 eV for 29 (18%), by 1.12 eV at most, and only a higher one for 25. It found one for 1 of the 2 that had none.", "In 14 random cases with no spin in the narrower cells, VASP's r²SCAN+rVV10 gave the saddles' heights over their two ends within 0.008 eV of this program's on average (1.0% of their mean size), and 0.04 eV at worst."], "search": "The learned potential PET-MAD relaxed 66 starts, and then 32 changes to the lowest. Some were set aside, as it bonded to a spectator (2 starts); a spectator broke up (1 start); it broke up (1 start). Another learned potential relaxed the lowest again. DFT relaxed 4 of the proposed structures.", "reaction": "CH4(g) + H2O(g) → CH3O* + 1.5 H2(g)", "its_energy_eV": {"covered": {"rev-vdW-DF2": 0.45, "r²SCAN+rVV10": 0.42, "optB88-vdW": 0.35, "RPBE": 1.22, "range": "0.87 eV, 143% of their mean size (0.10 eV without RPBE)", "signs": "agree"}, "clean": {"rev-vdW-DF2": 0.4, "r²SCAN+rVV10": 0.38, "optB88-vdW": 0.31, "RPBE": 1.11}}, "rise_from_the_clean_face_eV": {"rev-vdW-DF2": 0.05, "r²SCAN+rVV10": 0.04, "optB88-vdW": 0.04, "RPBE": 0.11, "range": "0.07 eV, of values near zero (0.01 eV without RPBE)", "signs": "agree"}, "in_rev-vdW-DF2": {"bonded": "O to 2 Rh", "bonded_on_the_clean_face": "O to 2 Rh", "bonds_to_the_slab_Å": {"O5–Rh(s)": [2.07, 2.08]}, "own_bonds_Å": {"C1–H2": 1.1, "C1–H3": 1.1, "C1–H4": 1.1, "C1–O5": 1.43}, "bader_charge_e": -0.45, "bader_charges_e": {"C1": 0.49, "H2": 0.0, "H3": 0.01, "H4": 0.01, "O5": -0.96}, "work_function_eV": {"the_layer_alone": 4.18, "with_it": 4.12}, "wavenumbers_cm-1": "80 126 190 209 324 358 985 1118 1127 1394 1417 1431 2871 2941 2960", "to_the_nearest_spectators_Å": ["H4–H(l) 2.14", "H4–H(l) 2.64", "H2–H(l) 3.30"], "structure_Å": "C1 0.00 0.00 2.33; H2 -0.06 0.96 2.88; H3 0.06 -0.83 3.06; H4 0.91 -0.01 1.70; O5 -1.17 -0.17 1.54; Rh(s) -1.66 1.12 -0.02; Rh(s) -1.14 -1.52 -0.02; H(l) 1.93 1.88 1.73; H(l) 3.52 0.18 2.07; H(l) -1.36 3.97 2.60"}, "notes": ["Some of the clean face's values are from a cell of another width."], "run_times": ["a search for a fragment's layers with the learned potential PET-MAD (220 atoms): 8,551 s on 16 vCPUs (AMD EPYC).", "anneals by molecular dynamics, and relaxations with a learned potential, and not DFT (150 atoms): 144 s on one shared H100.", "relaxations with a learned potential, and not DFT, 2 runs (150 to 155 atoms): 2 s each on one shared H100.", "rev-vdW-DF2 relaxation of a slab in our DFT code, 9 runs (150 to 155 atoms): 282 to 1,028 s each on 16 vCPUs (AMD EPYC, Intel Xeon).", "rev-vdW-DF2 single point on a slab in our DFT code, with a search for lower electronic states, 4 runs (150 to 155 atoms): 117 to 1,411 s each on 16 vCPUs (AMD EPYC, Intel Xeon).", "a search for a fragment's poses with the learned potential PET-MAD (125 atoms): 262 s on 16 vCPUs (Intel Xeon).", "a search for a fragment's poses among spectators with the learned potential PET-MAD (155 atoms): 499 s on 16 vCPUs (Intel Xeon).", "r²SCAN+rVV10 single point on a slab in our DFT code, with a search for lower electronic states, 2 runs (150 to 155 atoms): 335 to 476 s each on 16 vCPUs (AMD EPYC, Intel Xeon).", "optB88-vdW single point on a slab in our DFT code, with a search for lower electronic states, 2 runs (150 to 155 atoms): 96 to 198 s each on 16 vCPUs (AMD EPYC, Intel Xeon).", "RPBE single point on a slab in our DFT code, with a search for lower electronic states, 2 runs (150 to 155 atoms): 78 to 92 s each on 16 vCPUs (AMD EPYC, Intel Xeon).", "rev-vdW-DF2 force constants of an adsorbate by finite differences in our DFT code (155 atoms): 1,418 s on 16 vCPUs (AMD EPYC)."]}